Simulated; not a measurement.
{"formula": "RbSrI2Cl", "space_group": "P4/mmm", "property": "effective masses", "method": {"name": "r²SCAN+rVV10 without spin–orbit coupling or phonons, as the bare bands' conductivity masses, averaged over each edge's carriers at 300 K", "program": "The DFT code and BoltzTraP2 26.3.1", "known_error": "In our tests against HSE06 with spin–orbit coupling, r²SCAN's mean masses were 8% off for the electrons of 12 semiconductors and 13% off for the holes of nine, which were mostly too light."}, "notes": ["A carrier's mass is the harmonic mean over directions.", "The distance to the next band is the least at one k-point, among the states within 0.1 eV of the edge.", "Spin–orbit coupling on its heavy atoms can change the masses markedly.", "The remaining notes are on the crystal's structure and ground state.", "The gap of a halide in r²SCAN+rVV10 is typically 25 to 35% too narrow, by our tests.", "With spin–orbit coupling a gap in r²SCAN+rVV10 is usually too narrow, so it needn't be nearer the real one than the gap without."], "structure": {"cell": {"a": 6.407, "c": 5.533}, "sites": [["Rb", "1a", 0, 0, 0], ["Sr", "1d", 0.5, 0.5, 0.5], ["I", "2e", 0, 0.5, 0.5], ["Cl", "1c", 0.5, 0.5, 0]], "relaxed_in": "r²SCAN+rVV10", "starting_structure": "a calculated one from the Alexandria database"}, "values": {"electron_mass_mₑ": 0.39, "electron_masses_by_direction_mₑ": {"in the ab plane": 0.39, "along c": 0.4}, "electron_density_of_states_mass_mₑ": 0.38, "effective_density_of_conduction_states_at_300_K_per_cm3": 6e+18, "conduction_bottom_at": "Γ", "distance_to_the_next_conduction_band_eV": 0.51, "hole_mass_mₑ": 1.4, "hole_masses_by_direction_mₑ": {"in the ab plane": 0.93, "along c": 44}, "hole_density_of_states_mass_mₑ": 2.4, "effective_density_of_valence_states_at_300_K_per_cm3": 9.4e+19, "valence_top_at": "A", "distance_to_the_next_valence_band_eV": 0.22}, "ground_state": {"method": "r²SCAN+rVV10", "program": "dft", "energy_above_hull_meV_per_atom": 114, "magnetic_order": "none"}, "run_times": {"this_property": ["r²SCAN+rVV10 single point with band energies, 2 runs (5 atoms, 36 k-points): 6 s (bands at 19 k-points) and 9 s (bands at 36 k-points) on 4 vCPUs (Intel Xeon).", "r²SCAN+rVV10 single point with band energies, 4 runs (5 atoms, 36 k-points): from 3 s (bands at 163 k-points) to 11 s (bands at 320 k-points) on 16 vCPUs, summing to 27 s.", "BoltzTraP2, band interpolation and Boltzmann transport (5 atoms, 5 bands, 352 irreducible k-points): 10 s on 4 vCPUs (AMD EPYC).", "Together these used 8.9 vCPU-minutes."]}}